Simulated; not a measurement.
{"subject": "A step of wet etching: the Si–Ge bond of SiH₂(OH)–GeH₃, attacked in water by ClO⁻, as an oxidant, with 3 further water molecules", "context": "The cluster is a free molecule that stands for one site of SiGe, with no lattice to hold it. The etchant is met in alkaline hypochlorite. Clusters and etchants are crossed systematically, so this needn't be a workable etch, and one step's rate isn't a film's etch rate.", "cluster_smiles": "O[SiH2:1][GeH3:2]", "etchant_smiles": "[O-:3][Cl:4]", "numbered_atoms": "1 is the centre, 2 leaves it, and 3 or an atom like it attacks, and parts from 4. Protons on N, O, S and halogens are free to move, so the names are of the starting forms.", "total_charge": -1, "method": {"search": "A learned potential (OrbMol-v2), with a correction for the solvent that we fitted to DFT, searched at random for the complexes, intermediates and saddles, with protons passing directly or by way of the other molecules. It kept only paths on which the named etchant breaks the named bond, though a water may bind the centre too, and which leave the cluster's other bonds whole. So an attack by another of the molecules, on another bond or on a capping group may be faster. Most of that search ran on a quicker network that we taught to copy the potential, which then refined the lowest. A further search sought only a 1,2-shift, in which the oxidant's O binds one end of the bond, and the other end moves on to it as the oxidant splits. All structures are closed shells, so no path by way of radicals, or of the solid's own electrons and holes, was searched.", "structures_and_vibrations": "B3LYP-D4 in PySCF, in a C-PCM continuum of water with SMD's radii (but at least 2 Å for metals), then converged the lowest candidates, followed each saddle downhill to both its ends by relaxations in short steps, and gave the vibrations, by differences of its forces. Its basis is def2-SVP on H to F, and def2-TZVP on heavier atoms without the main groups' f functions, with diffuse functions on N, chalcogens and halogens. Every structure, vibration and energy here is from DFT or beyond. ", "energies": "Final energies are single points by PySCF, in the def2-TZVPD basis with density fitting, in SMD's continuum of water at 25 °C, with SMD18's radii for Br and I and at least 2 Å for each metal. Elements past Kr have def2's scalar-relativistic core potentials, and there is no other relativity, no spin–orbit coupling and no counterpoise correction. The second continuum is C-PCM, with 1.2 times the van der Waals radii (1.32 Å for H, and at least 2.4 Å for metals) and no surface tensions. The values in a vacuum are on the same structures. There most ions with two or more negative charges don't bind their last electrons, which only the basis holds in. CCSD(T) is a composite estimate of its basis limit in a vacuum, with ωB97M-V's solvation energy added: Hartree–Fock in quadruple zeta, MP2's correlation extrapolated from triple and quadruple zeta (both by PySCF), and Psi4's DLPNO-CCSD(T) less its local MP2 in triple zeta, with its normal cut-offs, but for a tight one on pairs and looser ones on triples. The bases are jun-cc-pV(n+d)Z for H, B to F and Al to Cl, cc-pwCVnZ for the d block, and aug-cc-pwCVnZ less its highest diffuse shell for the heavier p block, with core potentials from Cu on. The d block's outer cores and the heavier p block's d shells are correlated, and other cores are frozen. On 14 small reactions of ours, the local approximation was 0.014 eV (0.6% of their mean size) from canonical CCSD(T) on average, and at most 0.04 eV (3%), and bound every complex a little too weakly.", "charges_and_bond_orders": "Charges, Wiberg's bond orders (both in intrinsic atomic orbitals) and frontier levels are ωB97M-V's in SMD. Atoms are numbered by their lines in that point's own structure, and angles are in degrees.", "free_energies": "A free energy adds to each method's energy the zero-point and thermal terms of a rigid rotor and harmonic oscillator, with Grimme's free-rotor entropy for soft modes, at 1 mol/L. Each state is the lowest arrangement that was found for it, with no symmetry number or entropy of conformers, so values are for one bond. Changes of conformer and of hydrogen bonds, the moves of protons away from an intermediate's centre or within the reactants' and products' complexes, and a metal's uptake of water are all taken to be fast.", "barriers_and_rates": "The barrier is the largest rise in free energy along the path, from the separate reactants, their complex, or any intermediate that is reached before that rise's top. B3LYP-D4, with estimated thermal terms, judges which minima off the path are so reached. But where such a minimum seemed deep enough to raise the barrier, and its way in lay within about 30 kJ/mol of that top, ωB97M-V at 25 °C settles it for all methods. Every method's barrier is along the path that is lowest by ωB97M-V, which needn't be its own lowest. Rates are Eyring's, with no tunnelling or recrossing. The continuum is that of pure water at 25 °C at every temperature, which is a rough stand-in for a hot or concentrated bath, and its own entropy is counted in the energy. Bringing molecules together costs a gas's entropy here, so a barrier from the separate reactants probably grows too fast with temperature, by roughly 15 kJ/mol in 100 K, and these rates give no reliable activation energy."}, "known_errors": "These calculations missed their check against measurements, in every method. On 31 measured rates of molecules in water, ωB97M-V's barriers are 13 kJ/mol (17%) off on average, which is over a hundredfold in rate. It orders 49 of 53 clearly different pairs of molecules' rates rightly, but its differences are about as far off as the measured ones are large. Against 19 etch rates of Si, Ge and their compounds, each taken as one site's barrier, it's 27 kJ/mol (30%) off, and orders only 16 of 21 clear pairs rightly, so it doesn't predict selectivities. Its 22 activation energies are 30 kJ/mol (51%) too low on average. No molecule tested an oxidation, fluoride's attack on Si, or any bond of Si or Ge but Si–O, and nothing tested HfO₂, ZrO₂, a low-k film or any III–V compound but AlN. For bonds of Ge, ωB97M-V rightly makes SiGe slower than Si in TMAH, but with a barrier 40 kJ/mol (46%) too high. That of Ge in H₂O₂ is 57 (83%) too high, which wrongly makes it slower than Si there, though it really etches far faster. The products' complex is the lowest oxidised form that was found, which may lie further steps beyond the last saddle. The search sought only the transfer of the oxidant's O, and not of its Cl, which may be much faster. In our own tests, three new searches in place of the one, with an earlier and less thorough way of following them up, moved 102 barriers by 4 kJ/mol (6%) on average, 13 of them by over 10, and by at most 26. Converging and vibrating the structures again in a triple-zeta basis on every atom moved 21 smaller cases' barriers by 1.2 kJ/mol (1.4%) on average, and by at most 4. The forces leave out the grid's response. Adding it, on a finer grid, moved 34 structures' free energies by 0.3 kJ/mol on average (0.4% of a typical barrier), and by at most 3.", "separate_reactants": {"about": "The zero of every level is the cluster alone at 1 mol/L, and the etchant together with its waters at 1 mol/L, each in the continuum.", "cluster": {"centre": "Si2", "centre's_charge": 0.92, "centre's_neighbours": [{"atoms": "Si2–Ge3", "group": "GeH₃, which leaves", "length_ang": 2.392, "bond_order": 0.96, "charge": 0.18}, {"atoms": "Si2–O1", "group": "OH", "length_ang": 1.669, "bond_order": 0.75, "charge": -0.91, "hydrogen_bonds_accepted": 0, "angle_from_the_leaving_atom": 112}, {"atoms": "Si2–H5", "group": "H", "length_ang": 1.482, "bond_order": 0.93, "charge": -0.16, "angle_from_the_leaving_atom": 111}, {"atoms": "Si2–H6", "group": "H", "length_ang": 1.488, "bond_order": 0.9, "charge": -0.18, "angle_from_the_leaving_atom": 110}], "highest_filled_eV": -9.682, "lowest_empty_eV": 0.951}, "etchant_with_its_waters": {"molecules": "OCl⁻ + 3 H₂O", "highest_filled_eV": -9.177, "imaginary_modes_counted_as_real_per_cm": ["35i"]}}, "mechanism": "oxidation in one step", "lowest_path_found": [{"point": "the reactants' complex", "molecules": "GeSiH₆O + OCl⁻ + 3 H₂O", "free_energy_at_25_C_kJ_per_mol": {"ωB97M-V": 17.5, "PBE0-D3(BJ)": 13.7, "r²SCAN-D4": 11.3, "LC-ωPBE-D3(BJ)": 18.3, "CCSD(T)": 19.3, "ωB97M-V in C-PCM": 19.4}, "energy_without_thermal_terms_by_ωB97M-V_kJ_per_mol": -45.7, "centre": "Si2", "centre's_charge": 0.9, "centre's_neighbours": [{"atoms": "Si2–Ge3", "group": "GeH₃, which leaves", "length_ang": 2.395, "bond_order": 0.95, "charge": 0.16}, {"atoms": "Si2–O1", "group": "OH", "length_ang": 1.654, "bond_order": 0.77, "charge": -0.93, "hydrogen_bonds_accepted": 1, "angle_from_the_leaving_atom": 112}, {"atoms": "Si2–H10", "group": "H", "length_ang": 1.485, "bond_order": 0.92, "charge": -0.16, "angle_from_the_leaving_atom": 110}, {"atoms": "Si2–H11", "group": "H", "length_ang": 1.489, "bond_order": 0.9, "charge": -0.18, "angle_from_the_leaving_atom": 109}]}, {"point": "saddle 1", "what": "Between the two ends of its descents, Si2–O4 forms, Ge3–O4 forms, Si2–Ge3 breaks and O4–Cl5 breaks.", "unstable_mode_per_cm": "96i", "that_mode_mostly_changes": ["Si2–O4"], "free_energy_at_25_C_kJ_per_mol": {"ωB97M-V": 33.8, "PBE0-D3(BJ)": 37.9, "r²SCAN-D4": 31.4, "LC-ωPBE-D3(BJ)": 41.6, "CCSD(T)": 38.1, "ωB97M-V in C-PCM": 32.5}, "energy_without_thermal_terms_by_ωB97M-V_kJ_per_mol": -36.3, "centre": "Si2", "centre's_charge": 0.92, "centre's_neighbours": [{"atoms": "Si2–Ge3", "group": "GeH₃, which leaves", "length_ang": 2.405, "bond_order": 0.91, "charge": 0.15}, {"atoms": "Si2–O1", "group": "OH", "length_ang": 1.682, "bond_order": 0.73, "charge": -0.91, "hydrogen_bonds_accepted": 0, "angle_from_the_leaving_atom": 119}, {"atoms": "Si2–O4", "group": "O(Cl)", "length_ang": 2.252, "bond_order": 0.21, "charge": -0.72, "hydrogen_bonds_accepted": 2, "angle_from_the_leaving_atom": 80}, {"atoms": "Si2–H10", "group": "H", "length_ang": 1.513, "bond_order": 0.83, "charge": -0.24, "angle_from_the_leaving_atom": 99}, {"atoms": "Si2–H11", "group": "H", "length_ang": 1.486, "bond_order": 0.88, "charge": -0.2, "angle_from_the_leaving_atom": 117}], "other_changing_bonds": [{"atoms": "Ge3–O4", "length_ang": 2.988, "bond_order": 0}]}, {"point": "the products' complex", "molecules": "GeSiH₆O₂ + Cl⁻ + 3 H₂O", "free_energy_at_25_C_kJ_per_mol": {"ωB97M-V": -427.2, "PBE0-D3(BJ)": -408.3, "r²SCAN-D4": -419.0, "LC-ωPBE-D3(BJ)": -417.9, "CCSD(T)": -424.5, "ωB97M-V in C-PCM": -430.9}, "energy_without_thermal_terms_by_ωB97M-V_kJ_per_mol": -503.3, "centre": "Si2", "centre's_charge": 1.36, "centre's_neighbours": [{"atoms": "Si2–Ge3", "group": "GeH₃(O), which leaves", "length_ang": 3.186, "bond_order": 0, "charge": 0.82}, {"atoms": "Si2–O1", "group": "OH", "length_ang": 1.644, "bond_order": 0.78, "charge": -0.93, "hydrogen_bonds_accepted": 0}, {"atoms": "Si2–O4", "group": "O(Ge)", "length_ang": 1.641, "bond_order": 0.76, "charge": -0.97, "hydrogen_bonds_accepted": 1}, {"atoms": "Si2–H10", "group": "H", "length_ang": 1.481, "bond_order": 0.87, "charge": -0.21}, {"atoms": "Si2–H11", "group": "H", "length_ang": 1.48, "bond_order": 0.88, "charge": -0.2}]}], "barrier": {"at_25_C_kJ_per_mol": {"ωB97M-V": 33.8, "PBE0-D3(BJ)": 37.9, "r²SCAN-D4": 31.4, "LC-ωPBE-D3(BJ)": 41.6, "CCSD(T)": 38.1, "ωB97M-V in C-PCM": 32.5}, "range_over_the_methods_kJ_per_mol": 10.2, "that_range_as_percent_of_ωB97M-V's_barrier": 30, "by_ωB97M-V_it_runs": "from the separate reactants to saddle 1", "its_parts_by_ωB97M-V_kJ_per_mol": {"energy_in_a_vacuum": -92.2, "the_continuum": 55.9, "zero_point_energy": 13.3, "thermal_enthalpy": -3.5, "minus_T_times_entropy": 60.3}, "the_same_rise_by_the_structures'_B3LYP-D4_kJ_per_mol": 45.4}, "rates": [{"celsius": 25, "barrier_by_ωB97M-V_kJ_per_mol": 33.8, "log10_of_the_rate_per_second_with_1_mol_per_L_of_etchant": {"ωB97M-V": 6.9, "PBE0-D3(BJ)": 6.2, "r²SCAN-D4": 7.3, "LC-ωPBE-D3(BJ)": 5.5, "CCSD(T)": 6.1, "ωB97M-V in C-PCM": 7.1}, "log10_of_the_dilute_rate_constant_from_the_separate_reactants_by_ωB97M-V_L_per_mol_s": 6.9}, {"celsius": 80, "barrier_by_ωB97M-V_kJ_per_mol": 44.5, "log10_of_the_rate_per_second_with_1_mol_per_L_of_etchant": {"ωB97M-V": 6.3, "PBE0-D3(BJ)": 5.7, "r²SCAN-D4": 6.6, "LC-ωPBE-D3(BJ)": 5.1, "CCSD(T)": 5.7, "ωB97M-V in C-PCM": 6.5}}], "another_path": {"mechanism": "oxidation in several steps", "points": ["the reactants' complex", {"point": "saddle 2", "what": "Between the two ends of its descents, Si2–O4 forms.", "unstable_mode_per_cm": "87i", "that_mode_mostly_changes": ["Si2–O4"], "free_energy_at_25_C_kJ_per_mol": {"ωB97M-V": 35.4, "PBE0-D3(BJ)": 39.3, "r²SCAN-D4": 32.4, "LC-ωPBE-D3(BJ)": 42.9, "CCSD(T)": 40.8, "ωB97M-V in C-PCM": 32.9}, "energy_without_thermal_terms_by_ωB97M-V_kJ_per_mol": -32.2, "centre": "Si2", "centre's_charge": 0.92, "centre's_neighbours": [{"atoms": "Si2–Ge3", "group": "GeH₃, which leaves", "length_ang": 2.4, "bond_order": 0.92, "charge": 0.15}, {"atoms": "Si2–O1", "group": "OH", "length_ang": 1.665, "bond_order": 0.76, "charge": -0.93, "hydrogen_bonds_accepted": 0, "angle_from_the_leaving_atom": 118}, {"atoms": "Si2–O4", "group": "O(Cl)", "length_ang": 2.358, "bond_order": 0.17, "charge": -0.73, "hydrogen_bonds_accepted": 2, "angle_from_the_leaving_atom": 79}, {"atoms": "Si2–H10", "group": "H", "length_ang": 1.485, "bond_order": 0.88, "charge": -0.2, "angle_from_the_leaving_atom": 117}, {"atoms": "Si2–H11", "group": "H", "length_ang": 1.512, "bond_order": 0.84, "charge": -0.24, "angle_from_the_leaving_atom": 99}]}, {"point": "intermediate 1", "what": "an adduct", "molecules": "GeSiH₆O₂Cl⁻ + 3 H₂O", "free_energy_at_25_C_kJ_per_mol": {"ωB97M-V": 19.6, "PBE0-D3(BJ)": 22.6, "r²SCAN-D4": 15.3, "LC-ωPBE-D3(BJ)": 28.4, "CCSD(T)": 23.6, "ωB97M-V in C-PCM": 13.9}, "energy_without_thermal_terms_by_ωB97M-V_kJ_per_mol": -49.9, "centre": "Si2", "centre's_charge": 0.92, "centre's_neighbours": [{"atoms": "Si2–Ge3", "group": "GeH₃, which leaves", "length_ang": 2.427, "bond_order": 0.88, "charge": 0.12}, {"atoms": "Si2–O1", "group": "OH", "length_ang": 1.789, "bond_order": 0.53, "charge": -0.91, "hydrogen_bonds_accepted": 1, "angle_from_the_leaving_atom": 92}, {"atoms": "Si2–O4", "group": "O(Cl)", "length_ang": 1.909, "bond_order": 0.41, "charge": -0.72, "hydrogen_bonds_accepted": 1, "angle_from_the_leaving_atom": 82}, {"atoms": "Si2–H10", "group": "H", "length_ang": 1.49, "bond_order": 0.89, "charge": -0.2, "angle_from_the_leaving_atom": 118}, {"atoms": "Si2–H11", "group": "H", "length_ang": 1.486, "bond_order": 0.89, "charge": -0.2, "angle_from_the_leaving_atom": 124}]}, {"point": "saddle 3", "what": "Between the two ends of its descents, Ge3–O4 forms, Si2–Ge3 breaks and O4–Cl5 breaks.", "unstable_mode_per_cm": "332i", "that_mode_mostly_changes": ["O4–Cl5", "Ge3–O4"], "free_energy_at_25_C_kJ_per_mol": {"ωB97M-V": 41.6, "PBE0-D3(BJ)": 33.9, "r²SCAN-D4": 12.1, "LC-ωPBE-D3(BJ)": 63.8, "CCSD(T)": 40.3, "ωB97M-V in C-PCM": 33.9}, "energy_without_thermal_terms_by_ωB97M-V_kJ_per_mol": -25.7, "centre": "Si2", "centre's_charge": 1.0, "centre's_neighbours": [{"atoms": "Si2–Ge3", "group": "GeH₃, which leaves", "length_ang": 2.497, "bond_order": 0.73, "charge": 0.14}, {"atoms": "Si2–O1", "group": "OH", "length_ang": 1.773, "bond_order": 0.54, "charge": -0.9, "hydrogen_bonds_accepted": 1, "angle_from_the_leaving_atom": 89}, {"atoms": "Si2–O4", "group": "O(Cl)", "length_ang": 1.798, "bond_order": 0.51, "charge": -0.69, "hydrogen_bonds_accepted": 1, "angle_from_the_leaving_atom": 74}, {"atoms": "Si2–H10", "group": "H", "length_ang": 1.49, "bond_order": 0.89, "charge": -0.2, "angle_from_the_leaving_atom": 117}, {"atoms": "Si2–H11", "group": "H", "length_ang": 1.488, "bond_order": 0.88, "charge": -0.21, "angle_from_the_leaving_atom": 128}], "other_changing_bonds": [{"atoms": "Ge3–O4", "length_ang": 2.633, "bond_order": 0.13}, {"atoms": "O4–Cl5", "length_ang": 1.869, "bond_order": 0.82}]}, "the products' complex"], "barrier_at_25_C_kJ_per_mol": {"ωB97M-V": 41.6, "PBE0-D3(BJ)": 39.3, "r²SCAN-D4": 32.4, "LC-ωPBE-D3(BJ)": 63.8, "CCSD(T)": 40.8, "ωB97M-V in C-PCM": 33.9}}, "net_reaction": {"about": "That bond's reaction with the neutral reagent, between separate molecules in the continuum with no explicit water, each at 1 mol/L but for water, which is pure. The path's own products may differ from these, as by taking up water. Against eight measured equilibria, ωB97M-V's net reactions are 28 kJ/mol (109%) too favourable for the four in which HF replaces a borate's OH, and 6 (47%) off on average for the rest.", "smiles": "OCl + O[SiH2][GeH3] >> Cl + O[SiH2][O][GeH3]", "free_energy_at_25_C_kJ_per_mol": {"ωB97M-V": -376.7, "PBE0-D3(BJ)": -356.3, "r²SCAN-D4": -369.5, "LC-ωPBE-D3(BJ)": -373.4, "CCSD(T)": -377.7, "ωB97M-V in C-PCM": -376.6}, "energy_without_thermal_terms_by_ωB97M-V_kJ_per_mol": -382.3}, "other_saddles_or_held_points": {"about": "These are the structures' own B3LYP-D4 energies, with no thermal terms, above the reactants' complex. None is on the paths above.", "list": [{"between": ["the reactants' complex", "the products' complex"], "is_a_saddle": true, "energy_kJ_per_mol": 80.2, "changing_bonds_ang": ["Si–Ge 2.49", "Si–O 2.65", "Ge–O 2.05", "O–Cl 1.94"]}]}, "starts_in_the_search": 15381, "series": ["Si–GeH₃, with H or OH on the centre, in which what changes is the number of OH groups on the centre", "MH₂(OH)–M′H₃, in which what changes is the elements M and M′", "SiH₂(OH)–GeH₃ with each etchant"], "structures_ang": {"the separate cluster": ["O 0.333 -1.542 1.382", "Si -0.451 -0.952 0.032", "Ge 0.114 1.328 -0.421", "H 1.301 -1.498 1.406", "H -1.893 -1.094 0.346", "H -0.136 -1.789 -1.157", "H 1.632 1.480 -0.653", "H -0.284 2.247 0.753", "H -0.616 1.819 -1.689"], "the reactants' complex": ["O -1.174 0.540 -1.211", "Si -1.907 0.762 0.255", "Ge -0.756 -0.403 2.001", "O 1.376 0.689 -1.109", "Cl 2.043 1.131 -2.608", "O -0.832 -2.207 -1.902", "O 1.682 -1.916 -0.658", "O 1.555 2.658 0.697", "H -0.151 0.635 -1.223", "H -3.293 0.242 0.127", "H -1.991 2.207 0.606", "H 0.703 0.080 2.144", "H -1.455 -0.182 3.362", "H -0.717 -1.924 1.735", "H 0.053 -2.239 -1.474", "H -1.100 -1.276 -1.760", "H 1.553 -2.029 0.296", "H 1.624 -0.927 -0.806", "H 1.515 1.934 0.013", "H 1.272 2.223 1.515"], "saddle 1": ["O 0.920 -0.477 2.744", "Si 1.797 0.156 1.455", "Ge 1.709 -0.966 -0.671", "O -0.217 0.847 0.720", "Cl -0.919 2.140 1.596", "O -2.818 -0.060 -1.946", "O -0.587 1.666 -1.828", "O -2.137 -1.035 0.622", "H -0.038 -0.370 2.655", "H 3.144 -0.337 1.936", "H 2.036 1.622 1.436", "H 0.337 -1.576 -1.033", "H 2.087 -0.015 -1.834", "H 2.733 -2.128 -0.711", "H -2.672 -0.481 -1.071", "H -2.061 0.562 -2.018", "H 0.156 1.330 -2.352", "H -0.388 1.372 -0.898", "H -1.681 -1.885 0.521", "H -1.401 -0.364 0.677"], "the products' complex": ["O 0.389 -0.931 2.221", "Si -1.085 -0.843 1.498", "Ge -0.388 -2.451 -1.163", "O -1.009 -1.075 -0.125", "Cl 2.445 1.177 1.347", "O -0.020 2.956 0.538", "O -0.763 1.308 -1.589", "O 1.963 0.557 -1.772", "H 1.073 -0.258 1.963", "H -1.696 0.492 1.687", "H -1.889 -1.907 2.139", "H -0.570 -1.935 -2.593", "H 1.081 -2.674 -0.780", "H -1.273 -3.663 -0.837", "H 0.752 2.431 0.855", "H -0.679 2.871 1.245", "H -0.571 1.948 -0.864", "H -0.960 0.472 -1.114", "H 2.182 0.703 -0.827", "H 1.018 0.822 -1.826"], "saddle 2": ["O 1.752 -0.853 -1.267", "Si 0.194 -0.574 -1.782", "Ge -1.602 -1.450 -0.453", "O 0.081 1.046 -0.073", "Cl 1.082 2.402 -0.341", "O -2.369 2.174 -0.143", "O 2.893 -0.388 1.225", "O 0.562 0.400 2.433", "H 2.055 -0.535 -0.385", "H -0.067 0.682 -2.529", "H 0.174 -1.580 -2.911", "H -1.540 -1.154 1.062", "H -2.969 -0.913 -0.950", "H -1.671 -2.992 -0.595", "H -1.477 1.730 -0.121", "H -2.990 1.455 -0.331", "H 3.476 0.385 1.233", "H 2.118 -0.126 1.782", "H 0.300 0.649 1.494", "H -0.001 -0.357 2.650"], "intermediate 1": ["O 2.280 -0.355 0.026", "Si 1.113 0.874 -0.546", "Ge -0.177 -0.784 -1.763", "O -0.312 2.007 -1.120", "Cl -0.172 3.676 -0.676", "O -1.529 -0.731 2.268", "O -2.461 1.101 0.321", "O 1.016 -1.891 1.847", "H 1.538 -1.361 1.187", "H 2.096 1.697 -1.306", "H 0.849 1.280 0.859", "H 0.779 -1.562 -2.709", "H -0.761 -1.851 -0.804", "H -1.355 -0.304 -2.645", "H -0.639 -1.084 2.049", "H -1.768 -0.115 1.542", "H -3.021 0.614 -0.302", "H -1.722 1.454 -0.234", "H 1.509 -1.812 2.677", "H 2.736 -0.852 -0.670"], "saddle 3": ["O 1.932 -0.608 -0.821", "Si 0.966 0.873 -0.956", "Ge -0.946 -0.503 -1.785", "O -0.445 1.982 -1.071", "Cl -0.154 3.780 -0.654", "O -0.847 -0.655 2.511", "O -2.180 1.377 1.113", "O 1.084 -2.138 1.236", "H 2.031 -1.119 -1.639", "H 1.804 1.564 -1.977", "H 1.286 1.234 0.451", "H -0.365 -1.373 -2.937", "H -1.377 -1.494 -0.675", "H -2.241 0.134 -2.338", "H -0.406 -0.250 3.273", "H -0.135 -1.170 2.053", "H -1.607 1.618 0.356", "H -1.690 0.659 1.572", "H 1.842 -2.298 1.816", "H 1.446 -1.613 0.473"]}, "run_times": ["search by a learned potential (OrbMol-v2) plus a model of solvation, 3 runs (11 to 20 atoms): 90 to 1,253 s each on 16 vCPUs (AMD EPYC).", "convergence of saddles, with the descents to their ends, by B3LYP-D4 in C-PCM water, in PySCF, 4 runs (20 atoms): 602 to 1,146 s each on 8 vCPUs (AMD EPYC, Intel Xeon).", "relaxation of the lowest candidates by B3LYP-D4 in C-PCM water, in PySCF, 3 runs (20 atoms): 223 to 520 s each on 8 vCPUs (AMD EPYC).", "search by a learned potential (OrbMol-v2) plus a model of solvation, 2 runs (20 atoms): 220 to 309 s each on 32 vCPUs (AMD EPYC).", "vibrations by B3LYP-D4 in C-PCM water, in PySCF, 6 runs (20 atoms): 319 to 725 s each on 16 vCPUs (AMD EPYC, Intel Xeon).", "def2-TZVPD single points in PySCF, in four functionals in SMD water, and in ωB97M-V also in C-PCM and a vacuum, 11 runs (2 to 20 atoms): 9 to 576 s each on 4 vCPUs (AMD EPYC, Intel Xeon).", "search by a learned potential (OrbMol-v2) plus a model of solvation, 4 runs (2 to 10 atoms): 9 to 257 s each on 4 vCPUs (AMD EPYC).", "relaxation of the lowest candidates by B3LYP-D4 in C-PCM water, in PySCF, 5 runs (2 to 11 atoms): 16 to 144 s each on 4 vCPUs (AMD EPYC, Intel Xeon).", "vibrations by B3LYP-D4 in C-PCM water, in PySCF, 5 runs (2 to 11 atoms): 7 to 149 s each on 4 vCPUs (AMD EPYC)."]}